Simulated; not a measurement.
{"formula": "Mg3Co7B2", "space_group": "R-3m", "property": "altermagnetism and spin splitting", "method": {"name": "r²SCAN", "program": "dft", "known_error": "Its classing of a given order agreed with a second analysis for all 137 antiferromagnets in our tests, so it is as sure as the calculated order and structure."}, "notes": ["The remaining notes are on the crystal's structure and ground state.", "r²SCAN puts the magnetic metals Cr, Fe and Co too low in energy beside many of their compounds, so one that has been made can seem unstable, most of all where that element is among its competing phases.", "r²SCAN can give a metal moments that are too large, or that the real one lacks, and can choose the wrong order."], "structure": {"cell": {"a": 4.936, "c": 20.327}, "sites": [["Mg", "3a", 0, 0, 0], ["Mg", "6c", 0, 0, 0.1448], ["Co", "3b", 0, 0, 0.5], ["Co", "18h", 0.167, 0.833, 0.263], ["B", "6c", 0, 0, 0.333]], "relaxed_in": "r²SCAN", "starting_structure": "a calculated one from the Alexandria database"}, "values": {"is_altermagnet": false, "largest_spin_moment_within_a_sphere_μB": 2.0}, "ground_state": {"method": "r²SCAN", "program": "dft", "energy_above_hull_meV_per_atom": 37, "magnetic_order": "antiferromagnetic"}, "notes_on_the_results": {"notes": ["In the calculated order, spins are parallel out to 2.47 Å, and opposed in all of the Co2–Co2 pairs at 2.86 Å and in all at 3.78 Å. An element's sites are numbered as they come in the structure. The real crystal's pattern can be another.", "It isn't an altermagnet, since a translation takes one spin's atoms to the other's, which makes the two spins' bands the same at every k-point. None of the orders that were searched is one."]}}